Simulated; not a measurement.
{"formula": "HfTiN2", "space_group": "P4/mmm", "property": "surface energy and work function", "of": {"face": "(1 0 0)", "termination": "half a plane of HfN, with TiN at 1.56 Å beneath it as cut"}, "method": {"name": "r²SCAN on a slab", "program": "dft", "known_error": "In our r²SCAN tests, work functions were 0.2 eV too low on average and up to 0.7 (37 faces of 16 crystals), and five elements' mean surface energies within 21% of measurement; compounds' are untested."}, "notes": ["The surface stress is rough: in our test on one face of a metal, it went from 0.8 to 1.9 N/m with the mesh and the thickness.", "The cut leaves half of one plane on each side, and a face that ends in a whole plane can have very different values.", "The slab is bare and stoichiometric. A learned potential (PET-OMat) chose its cut and starting positions, from which r²SCAN relaxed it. A reconstruction may have been missed, and no other thickness was tried.", "The values leave out spin–orbit coupling."], "structure": {"cell": {"a": 3.116, "c": 4.395}, "sites": [["Hf", "1a", 0, 0, 0], ["Ti", "1d", 0.5, 0.5, 0.5], ["N", "1b", 0, 0, 0.5], ["N", "1c", 0.5, 0.5, 0]], "relaxed_in": "r²SCAN", "starting_structure": "an ordered model of a disordered alloy, made by putting other elements into a structure from the Materials Project or the Crystallography Open Database and relaxing it with the learned potential PET-OMat", "slab": {"atoms": 40, "thickness_A": 15.6, "surface_cell": {"a": 4.39, "b": 6.23, "gamma": 90.0}}}, "values": {"surface_energy_J_per_m2": 2.18, "work_function_eV": 2.22, "tensile_surface_stress_averaged_over_directions_N_per_m": 2.2, "outer_atoms_move_out_from_slab_middle_A": {"Hf": -0.18, "N": -0.09}}, "ground_state": {"method": "r²SCAN", "program": "dft", "energy_above_hull_meV_per_atom": 46, "magnetic_order": "none"}, "notes_on_the_results": {"notes": ["The cut breaks 29.2 Hf–Ti (3.11 Å), 14.6 Hf–Hf (3.12 Å), 14.6 Hf–N (2.20 Å), 14.6 Ti–N (2.20 Å) and 7.3 Ti–Ti (3.12 Å) bonds per nm², for the two new faces together.", "The remaining notes are on the crystal's structure and ground state.", "Another structure of this formula, one from Alexandria in space group I4_1/amd, lies 6 meV per atom below the crystal."]}, "run_times": {"this_property": ["The learned potential PET-OMat, first guess at the structure, which DFT may not use (4 atoms): 10 s on 4 vCPUs (AMD EPYC).", "The learned potential PET-OMat, screening and relaxations of candidate slabs, 3 runs (at most 112 atoms): from 29 s (1 face) to 68 s (12 faces) on 16 vCPUs, summing to 2.2 min.", "r²SCAN relaxation in a fixed cell, 3 runs (cell with vacuum): from 10 s (16 atoms, 144 k-points, 5 steps) to 49 s (40 atoms, 54 k-points, 6 steps) on 16 vCPUs (AMD EPYC), summing to 79 s.", "r²SCAN single point, 3 runs: from 11 s (8 atoms, 2,457 k-points) to 40 s (40 atoms, 117 k-points, cell with vacuum) on 16 vCPUs (AMD EPYC), summing to 78 s.", "r²SCAN single point, 3 runs: from 14 s (4 atoms, 4,860 k-points) to 45 s (16 atoms, 324 k-points, cell with vacuum) on 4 vCPUs (AMD EPYC), summing to 90 s.", "Together these used 84 vCPU-minutes.", "These runs were for 3 cuts of its faces together."]}}